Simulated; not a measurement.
{"formula": "C19H15NOS2", "space_group": "P2_1", "property": "band gap", "method": {"name": "HSE06, without phonons or spin–orbit coupling, but for the values that name the coupling", "program": "dft", "known_error": "In our tests on crystals of molecules or rare-gas atoms, HSE06's gap was 2 to 4.6 eV narrower than our G₀W₀'s and 3.8 narrower than one measured band gap, though 0.3 above one edge of absorption."}, "notes": ["HSE06's band edges were sought on its k-mesh, at points where the ground state's bands lie at or near their edges, and where its own levels pointed to a narrower gap. So a place that symmetry doesn't fix is usually taken from those bands, and is only rough.", "Coordinates of k are in the reciprocal axes of the conventional cell."], "structure": {"cell": {"a": 8.339, "b": 8.166, "c": 11.984, "beta": 109.04}, "sites": [["C", "2a", 0.0209, 0, 0.1192], ["C", "2a", 0.0342, 0.0575, 0.2444], ["C", "2a", 0.0422, 0.7284, 0.756], ["C", "2a", 0.0478, 0.4207, 0.7116], ["C", "2a", 0.084, 0.4012, 0.6078], ["C", "2a", 0.0859, 0.2963, 0.7959], ["C", "2a", 0.1592, 0.2551, 0.5901], ["C", "2a", 0.1574, 0.1496, 0.7793], ["C", "2a", 0.1931, 0.1309, 0.6743], ["C", "2a", 0.227, 0.7337, 0.8263], ["C", "2a", 0.299, 0.789, 0.9398], ["C", "2a", 0.3191, 0.8589, 0.3401], ["C", "2a", 0.3166, 0.7644, 0.4367], ["C", "2a", 0.3584, 0.7865, 0.2469], ["C", "2a", 0.3496, 0.5975, 0.438], ["C", "2a", 0.3878, 0.619, 0.2474], ["C", "2a", 0.3828, 0.5245, 0.3428], ["C", "2a", 0.4578, 0.2203, 0.1029], ["C", "2a", 0.4786, 0.7817, 0.9804], ["H", "2a", 0.0256, 0.3154, 0.2061], ["H", "2a", 0.0203, 0.7658, 0.6646], ["H", "2a", 0.0548, 0.4974, 0.5415], ["H", "2a", 0.0524, 0.2721, 0.9646], ["H", "2a", 0.1939, 0.2372, 0.5114], ["H", "2a", 0.1876, 0.0551, 0.8462], ["H", "2a", 0.2231, 0.8381, 0.99], ["H", "2a", 0.2518, 0.0183, 0.6591], ["H", "2a", 0.2871, 0.8216, 0.5092], ["H", "2a", 0.3647, 0.8626, 0.1745], ["H", "2a", 0.3485, 0.5241, 0.5132], ["H", "2a", 0.3277, 0.1976, 0.0971], ["H", "2a", 0.4068, 0.3939, 0.3436], ["H", "2a", 0.4162, 0.5627, 0.1739], ["H", "2a", 0.442, 0.3206, 0.9328], ["O", "2a", 0.0648, 0.0765, 0.0459], ["N", "2a", 0.0441, 0.3467, 0.8946], ["S", "2a", 0.2643, 0.0698, 0.3321], ["S", "2a", 0.3828, 0.6707, 0.7699]], "relaxed_in": "r²SCAN+rVV10", "starting_structure": "a measured one from the Crystallography Open Database"}, "values": {"band_gap_eV": 4.05, "gap_type": "indirect", "valence_top_at": "Γ", "conduction_bottom_at": "zone-boundary point k = (0.5, 0, −0.5)", "least_direct_gap_eV": 4.1, "least_direct_gap_at": "near k = (0.33, 0, −0.17)", "band_gap_with_spin_orbit_eV": 4.05}, "ground_state": {"method": "r²SCAN+rVV10", "program": "dft", "energy_above_hull_meV_per_atom": 183, "band_gap_eV": 3.25, "magnetic_order": "none"}, "notes_on_the_results": {"notes": ["Spin–orbit coupling doesn't change the gap in r²SCAN on this structure, and so is taken not to change HSE06's.", "The remaining notes are on the crystal's structure and ground state.", "Its volume ends 5% smaller than in the measured structure from which it began. The calculation leaves out thermal and zero-point expansion."]}, "run_times": {"this_property": ["HSE06 single point with band energies (76 atoms, 12 k-points, bands at 7 k-points): 80 s on 32 vCPUs (Intel Xeon).", "r²SCAN single point, 2 runs (76 atoms): 12 s (12 k-points) and 42 s (60 k-points) on 16 vCPUs (AMD EPYC).", "r²SCAN single point with band energies, 3 runs (76 atoms, 12 k-points): from 20 s (bands at 11 k-points) to 63 s (bands at 60 k-points) on 16 vCPUs (AMD EPYC), summing to 2.1 min.", "r²SCAN+SOC single point with band energies (76 atoms, 12 k-points, with a search for the band edges over many further k-points): 4.0 min on 16 vCPUs (AMD EPYC).", "Together these used 2.6 vCPU-hours.", "Of these, the runs added for a study of the band edges with spin–orbit coupling (methods run: r²SCAN, r²SCAN+SOC) used 1.9 vCPU-hours.", "A calculation may also rest on runs that weren't added for it."]}}